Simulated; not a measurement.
{"formula": "TiNb2Rh3", "space_group": "Cmmm", "property": "relaxed structure and formation energy", "method": {"name": "r²SCAN", "program": "dft", "known_error": "On alloys and other crystals with few anions or none in our tests, it missed measured formation enthalpies by 0.05 eV per atom and volumes by 1.5% on average. Its competing phases and elements may have used any of our builds. Put on one zero, their energies agreed within 0.13 meV per atom in nine of ten, but about one magnetic run in fifty ended in another state."}, "notes": ["A learned potential took the relaxation's first steps, and DFT finished it. No distortion of lower symmetry was looked for, except any that an order of spins or orbitals brings, so the crystal may be unstable against one.", "The hull is built from a list of measured and predicted phases of these elements, in the same method. Most of those were relaxed by a learned potential and then loosely by DFT, which in a few left the potential's cell as it was.", "In our tests the cohesive energies of 22 transition metals missed by 0.4 eV per atom on average, and a compound carries its elements' errors in proportion.", "The states at the Fermi level are averaged over about 0.1 eV.", "A label such as Nb1 counts that element's sites, in the structure's order.", "The formation energy is relative to ω-Ti (lower in r²SCAN than its usual form), bcc Nb and fcc Rh.", "Our list of phases has no other structure of this formula, so none was compared."], "values": {"formation_energy_eV_per_atom": -0.553, "energy_above_hull_meV_per_atom": 49, "cohesive_energy_eV_per_atom": 6.2, "band_gap_eV": 0.0, "states_at_fermi_level_per_eV_per_atom": 0.73, "unenhanced_sommerfeld_coefficient_mJ_per_K2_per_mol_of_atoms": 1.73, "density_g_per_cm3": 9.75, "volume_Å3_per_atom": 15.4, "magnetic_order": "none", "list_of_orders": [{"order": "parallel spins", "energy_meV_per_magnetic_atom": -1.1}, {"order": "no moments", "energy_meV_per_magnetic_atom": 0}], "dimensions_of_bonding": 3, "is_polar": false, "nearest_neighbours_Å": {"Ti–Rh": 2.62, "Nb–Rh": 2.66}, "neighbours": {"Ti": "8 Rh (2 at 2.62, 4 at 2.65 and 2 at 2.68 Å), 2 Ti at 2.87 Å and 2 Nb at 2.92 Å [cuboctahedron]", "Nb1": "8 Rh at 2.66 Å and 4 Ti at 2.92 Å [cuboctahedron]", "Nb2": "8 Rh (4 at 2.84 and 4 at 2.86 Å) and 4 Nb at 2.91 Å [cuboctahedron]", "Nb3": "8 Rh (2 at 2.84 and 6 at 2.85 Å) and 4 Nb at 2.91 Å [cuboctahedron]", "Rh1": "6 Nb (2 at 2.66 and 4 at 2.84 Å), 2 Ti at 2.68 Å and 4 Rh at 2.91 Å [cuboctahedron]", "Rh2": "3 Ti (1 at 2.62 and 2 at 2.65 Å), 5 Nb (1 at 2.66, 3 at 2.85 and 1 at 2.86 Å) and 4 Rh (2 at 2.89 and 2 at 2.91 Å)"}, "lowest_mixture_of_other_formulas": [{"formula": "TiNb5Rh6", "space_group": "Immm", "share_of_atoms": 0.5, "formation_energy_eV_per_atom": -0.54, "structure_is_by_analogy": true}, {"formula": "Ti3Rh5", "space_group": "Pbam", "share_of_atoms": 0.333, "formation_energy_eV_per_atom": -0.838, "structure_is_from": "the Materials Project"}, {"formula": "Nb3Rh", "space_group": "Pm-3n", "share_of_atoms": 0.167, "formation_energy_eV_per_atom": -0.315, "structure_is_from": "the Materials Project"}], "energy_above_that_mixture_meV_per_atom": 49}, "structure": {"cell": {"a": 4.108, "b": 12.331, "c": 7.299}, "sites": [["Ti", "4i", 0, 0.3314, 0], ["Nb", "2a", 0, 0, 0], ["Nb", "2d", 0, 0, 0.5], ["Nb", "4j", 0, 0.3334, 0.5], ["Rh", "4l", 0, 0.5, 0.2313], ["Rh", "8n", 0, 0.1674, 0.2287]], "relaxed_in": "r²SCAN", "before_relaxation": {"source": "a calculated one from the Alexandria database", "space_group": "Cmmm", "cell": {"a": 4.091, "b": 12.293, "c": 7.488}, "sites": [["Ti", "4i", 0, 0.3317, 0], ["Nb", "2a", 0, 0, 0], ["Nb", "2d", 0, 0, 0.5], ["Nb", "4j", 0, 0.3333, 0.5], ["Rh", "4l", 0, 0.5, 0.2379], ["Rh", "8n", 0, 0.1674, 0.2348]]}}, "notes_on_the_results": {"notes": ["This is the lowest state found from 11 collinear starts. The list's distances and energies, per magnetic atom, are from rougher runs with fewer k-points, on the structure relaxed from parallel spins. With the two compared states relaxed and with the full k-points, the lowest of them loses its moments. The atoms that count as magnetic here are all of the Ti and 1/4 of the Nb."]}, "run_times": {"relaxation_and_ground_state": ["The learned potential PET-MAD, first guess at the structure, which DFT may not use (12 atoms): 9 s on 4 vCPUs (Intel Xeon).", "r²SCAN single point, 17 runs (12 atoms): from 19 s (162 k-points, light settings) to 2.5 min (162 k-points, spin-polarised, light settings) on 4 vCPUs (Intel Xeon), summing to 14 min.", "r²SCAN single point, 8 runs (spin-polarised): from 16 s (12 atoms, 480 k-points) to 71 s (24 atoms, 81 k-points, light settings) on 16 vCPUs, summing to 5.4 min.", "r²SCAN relaxation (12 atoms, 216 k-points, 7 steps): 26 s on 16 vCPUs (Intel Xeon).", "r²SCAN single point with band energies (12 atoms, 240 k-points, bands at 208 k-points): 22 s on 16 vCPUs (Intel Xeon).", "Together these used 2.6 vCPU-hours."]}}